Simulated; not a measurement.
{"material": "monolayer α-In₂Se₃ (tetrahedral In down) on Au(110)", "family": "contacts to monolayer semiconductors", "design": {"channel": "tetra-down-In2Se3", "contact": "Au", "face": "(110)"}, "system": "monolayer α-In₂Se₃ (tetrahedral In down) on Au(110)", "channel": "α-In₂Se₃ (tetrahedral In down)", "contact": "Au", "contact_structure": "fcc", "contact_face": "(110)", "method": "One unstrained sheet on a slab of the contact, relaxed in r²SCAN+rVV10 by our DFT code, with 0.1 eV of Gaussian smearing, from a structure that the learned potential PET-MAD had chosen and relaxed. The free sheet's HSE06 band edges, with spin–orbit shifts from r²SCAN in VASP, are placed by the electrostatic potential at the sheet's innermost atoms. The values are the cells' weighted mean.", "check_against_measurements": {"summary": "Against published spectra of 18 monolayers on clean conductors (such as those of Bruix et al.), hole barriers were 0.20 eV off (root mean square, and 0.64 at worst), and the change from one channel to another 0.13 eV off, while three monolayer transistors' electron barriers (Xing et al. and Liu et al.) were 0.16 to 0.63 eV under the calculated ones. The change from one contact to another is much less sure: in those spectra it was 0.23 eV off, no better than predicting no change (0.20), and in devices, mostly of thicker flakes that were calculated as one sheet, it was 0.34 eV off against 0.42, a gain that rests on one laboratory's series, with only 5 of 14 large calculated changes measured at half their size or more. One more measured contact gave no result, as its relaxation didn't settle. A later comparison, with one spectrum each of MoSSe, WSSe, PtTe₂, phosphorene, arsenene and PbI₂ (such as that of Sakano et al.), was worse: their hole barriers were 0.38 eV off (0.73 for phosphorene), and a change of channel 0.41 eV, against 0.73 for predicting none. Beyond those, only the dichalcogenides of Mo and W, PtSe₂, InSe and GaSe were compared. The other properties, the metallic compounds and most of the other contacts weren't.", "properties": {"electron barrier": {"bar": "missed, with an error of 0.23 eV in a change of contact in spectra, against 0.20 for predicting no change, though it met the bar in devices and, over all the spectra, for a change of channel", "least_change_taken_as_resolved": "0.45 eV"}, "hole barrier": {"bar": "missed, with an error of 0.23 eV in a change of contact in spectra, against 0.20 for predicting no change, though it met the bar in devices and, over all the spectra, for a change of channel", "least_change_taken_as_resolved": "0.45 eV"}}, "failed": {"a barrier's change between two contacts, against spectra": "an error in a change of 0.23 eV, against a bar of 0.40 and 0.20 for predicting no change, though it beat that against devices"}}, "limits": "This is an ideal, clean and static contact to an undoped sheet, unlike a metal that is evaporated straight onto one. The free sheet's edges are moved rigidly, which leaves out the contact's screening of the gap and the mixing of their states. Barriers read from transistors can be far lower. Only pure Fe, Co and Ni have spin, and no charge density wave is looked for, though a contact's free top layer can relax into one. The sheet can shift one thin slab's work function by up to about 0.3 eV.", "notes": ["its edges are moved with the potential at its middle, so once carriers enter a band that lies on one side, the barriers can be off by about 0.3 eV"], "caution": "Some of these results are doubtful; see the notes after them.", "definitions": "The electron barrier is the sheet's conduction edge less the Fermi level, and the hole barrier the Fermi level less its valence edge. The spacing is between the two facing planes of atoms. The work of separation parts the two without letting either relax.", "free_sheet": {"structure": "α", "lattice_A": [4.028, 4.028], "ionisation_energy_eV": 5.498, "electron_affinity_eV": 3.96}, "values": {"electron_barrier_eV": 0.317, "hole_barrier_eV": 1.221, "work_function_of_slab_underside_eV": 4.996, "vacuum_level_change_on_adding_sheet_eV": 0.66, "rigid_work_of_separation_J_per_m2": 0.634, "spacing_between_outer_planes_A": 2.492}, "cells": [{"contact_thickness": "6 planes", "contact_strains": [0.0313, -0.0176], "area_A2": 84.3, "weight": 0.5, "values": {"electron_barrier_eV": 0.328, "hole_barrier_eV": 1.21, "work_function_of_slab_underside_eV": 4.95, "vacuum_level_change_on_adding_sheet_eV": 0.723, "rigid_work_of_separation_J_per_m2": 0.663, "spacing_between_outer_planes_A": 2.477}, "largest_force_eV_per_A": 0.013, "structure_from_learned_potential": {"cell_A": [[4.028, 0.0, 0.0], [0.0, 20.929, 0.0], [0.0, 0.0, 30.473]], "symbols": ["Se", "In", "Se", "In", "Se", "Se", "In", "Se", "In", "Se", "Se", "In", "Se", "In", "Se", "Se", "In", "Se", "In", "Se", "Se", "In", "Se", "In", "Se", "Se", "In", "Se", "In", "Se", "Au", "Au", "Au", "Au", "Au", "Au", "Au", "Au", "Au", "Au", "Au", "Au", "Au", "Au", "Au", "Au", "Au", "Au", "Au", "Au", "Au", "Au", "Au", "Au", "Au", "Au", "Au", "Au", "Au", "Au", "Au", "Au", "Au", "Au", "Au", "Au", "Au", "Au", "Au", "Au", "Au", "Au"], "positions_A": [[3.058, 3.526, 16.646], [2.99, 5.897, 17.863], [3.026, 5.921, 20.373], [5.044, 4.784, 22.099], [3.029, 3.644, 23.426], [4.997, 7.038, 16.567], [5.054, 9.416, 17.8], [5.031, 9.439, 20.318], [7.039, 8.268, 22.014], [5.028, 7.131, 23.345], [3.056, 10.613, 16.526], [2.954, 12.914, 17.859], [3.015, 12.956, 20.373], [5.045, 11.762, 22.039], [3.03, 10.588, 23.329], [4.95, 14.138, 16.602], [5.072, 16.405, 17.946], [5.037, 16.441, 20.452], [7.031, 15.256, 22.131], [5.019, 14.062, 23.4], [3.078, 17.584, 16.661], [2.964, 19.864, 17.974], [3.018, 19.908, 20.478], [5.049, 18.743, 22.175], [3.034, 17.565, 23.465], [4.963, 21.01, 16.683], [5.057, 23.332, 17.947], [5.036, 23.37, 20.453], [7.036, 22.23, 22.166], [5.024, 21.069, 23.473], [0.001, 0.016, 14.146], [-0.001, 3.032, 14.147], [0.004, 6.013, 14.142], [-0.005, 8.973, 14.149], [0.002, 11.932, 14.147], [-0.004, 14.91, 14.148], [-0.001, 17.915, 14.144], [2.014, 19.431, 12.847], [2.015, 1.515, 12.844], [2.011, 4.515, 12.833], [2.022, 7.495, 12.815], [2.003, 10.453, 12.809], [2.018, 13.423, 12.828], [2.011, 16.417, 12.839], [0.0, 17.939, 11.283], [0.0, 20.929, 11.283], [0.0, 2.99, 11.283], [0.0, 5.98, 11.283], [0.0, 8.97, 11.283], [0.0, 11.96, 11.283], [0.0, 14.949, 11.283], [2.014, 16.444, 9.852], [2.014, 19.434, 9.852], [2.014, 1.495, 9.852], [2.014, 4.485, 9.852], [2.014, 7.475, 9.852], [2.014, 10.465, 9.852], [2.014, 13.454, 9.852], [0.0, 14.949, 8.274], [0.0, 17.939, 8.274], [0.0, 0.0, 8.274], [0.0, 2.99, 8.274], [0.0, 5.98, 8.274], [0.0, 8.97, 8.274], [0.0, 11.96, 8.274], [2.014, 13.454, 7.0], [2.014, 16.444, 7.0], [2.014, 19.434, 7.0], [2.014, 1.495, 7.0], [2.014, 4.485, 7.0], [2.014, 7.475, 7.0], [2.014, 10.465, 7.0]]}, "structure_after_dft": {"cell_A": [[4.028, 0.0, 0.0], [0.0, 20.929, 0.0], [0.0, 0.0, 30.473]], "symbols": ["Se", "In", "Se", "In", "Se", "Se", "In", "Se", "In", "Se", "Se", "In", "Se", "In", "Se", "Se", "In", "Se", "In", "Se", "Se", "In", "Se", "In", "Se", "Se", "In", "Se", "In", "Se", "Au", "Au", "Au", "Au", "Au", "Au", "Au", "Au", "Au", "Au", "Au", "Au", "Au", "Au", "Au", "Au", "Au", "Au", "Au", "Au", "Au", "Au", "Au", "Au", "Au", "Au", "Au", "Au", "Au", "Au", "Au", "Au", "Au", "Au", "Au", "Au", "Au", "Au", "Au", "Au", "Au", "Au"], "positions_A": [[3.06, 3.544, 16.599], [2.993, 5.899, 17.846], [3.024, 5.924, 20.361], [5.042, 4.791, 22.062], [3.026, 3.637, 23.387], [4.998, 7.037, 16.554], [5.057, 9.413, 17.792], [5.03, 9.431, 20.315], [7.042, 8.275, 22.005], [5.03, 7.131, 23.339], [3.056, 10.6, 16.517], [2.972, 12.917, 17.821], [3.014, 12.945, 20.339], [5.04, 11.762, 22.005], [3.026, 10.6, 23.317], [4.968, 14.128, 16.559], [5.068, 16.409, 17.876], [5.039, 16.434, 20.388], [7.039, 15.254, 22.06], [5.025, 14.074, 23.352], [3.074, 17.586, 16.596], [2.979, 19.874, 17.898], [3.013, 19.906, 20.409], [5.041, 18.744, 22.093], [3.027, 17.569, 23.395], [4.976, 21.024, 16.61], [5.06, 23.339, 17.889], [5.034, 23.375, 20.401], [7.04, 22.233, 22.094], [5.026, 21.067, 23.407], [-0.007, 0.017, 14.084], [0.005, 3.042, 14.097], [0.004, 6.025, 14.106], [-0.002, 8.975, 14.096], [-0.001, 11.918, 14.1], [-0.004, 14.894, 14.096], [0.009, 17.909, 14.085], [2.013, 19.426, 12.829], [2.015, 1.529, 12.828], [2.012, 4.533, 12.821], [2.023, 7.499, 12.808], [2.002, 10.449, 12.803], [2.018, 13.406, 12.816], [2.015, 16.4, 12.826], [0.0, 17.939, 11.282], [0.0, 20.929, 11.282], [0.0, 2.99, 11.282], [0.0, 5.98, 11.282], [0.0, 8.97, 11.282], [0.0, 11.96, 11.282], [0.0, 14.949, 11.282], [2.014, 16.444, 9.91], [2.014, 19.434, 9.91], [2.014, 1.495, 9.91], [2.014, 4.485, 9.91], [2.014, 7.475, 9.91], [2.014, 10.465, 9.91], [2.014, 13.454, 9.91], [0.0, 14.949, 8.353], [0.0, 17.939, 8.353], [0.0, 0.0, 8.353], [0.0, 2.99, 8.353], [0.0, 5.98, 8.353], [0.0, 8.97, 8.353], [0.0, 11.96, 8.353], [2.014, 13.454, 7.098], [2.014, 16.444, 7.098], [2.014, 19.434, 7.098], [2.014, 1.495, 7.098], [2.014, 4.485, 7.098], [2.014, 7.475, 7.098], [2.014, 10.465, 7.098]]}}, {"contact_thickness": "7 planes", "contact_strains": [0.0313, -0.0176], "area_A2": 84.3, "weight": 0.5, "values": {"electron_barrier_eV": 0.305, "hole_barrier_eV": 1.232, "work_function_of_slab_underside_eV": 5.042, "vacuum_level_change_on_adding_sheet_eV": 0.598, "rigid_work_of_separation_J_per_m2": 0.606, "spacing_between_outer_planes_A": 2.506}, "largest_force_eV_per_A": 0.015, "structure_from_learned_potential": {"cell_A": [[4.028, 0.0, 0.0], [0.0, 20.929, 0.0], [0.0, 0.0, 31.936]], "symbols": ["Se", "In", "Se", "In", "Se", "Se", "In", "Se", "In", "Se", "Se", "In", "Se", "In", "Se", "Se", "In", "Se", "In", "Se", "Se", "In", "Se", "In", "Se", "Se", "In", "Se", "In", "Se", "Au", "Au", "Au", "Au", "Au", "Au", "Au", "Au", "Au", "Au", "Au", "Au", "Au", "Au", "Au", "Au", "Au", "Au", "Au", "Au", "Au", "Au", "Au", "Au", "Au", "Au", "Au", "Au", "Au", "Au", "Au", "Au", "Au", "Au", "Au", "Au", "Au", "Au", "Au", "Au", "Au", "Au", "Au", "Au", "Au", "Au", "Au", "Au", "Au"], "positions_A": [[0.887, 0.014, 18.144], [0.989, 2.333, 19.411], [0.927, 2.382, 21.918], [2.917, 1.248, 23.639], [0.905, 0.077, 24.936], [3.017, 3.453, 18.102], [2.933, 5.816, 19.325], [2.936, 5.858, 21.834], [4.95, 4.727, 23.557], [2.937, 3.592, 24.891], [0.91, 6.953, 18.03], [0.959, 9.341, 19.248], [0.916, 9.366, 21.763], [2.92, 8.211, 23.47], [0.909, 7.076, 24.801], [2.986, 10.517, 17.962], [2.907, 12.827, 19.28], [2.927, 12.888, 21.794], [4.945, 11.698, 23.459], [2.932, 10.536, 24.764], [0.874, 14.058, 18.03], [1.012, 16.325, 19.379], [0.932, 16.38, 21.886], [2.913, 15.193, 23.558], [0.9, 13.996, 24.822], [3.046, 17.518, 18.102], [2.92, 19.787, 19.433], [2.93, 19.853, 21.938], [4.953, 18.683, 23.628], [2.94, 17.496, 24.908], [0.006, 0.009, 15.603], [-0.001, 3.029, 15.604], [0.003, 6.012, 15.593], [-0.002, 8.98, 15.601], [0.006, 11.936, 15.604], [-0.002, 14.911, 15.596], [-0.004, 17.908, 15.601], [2.015, 19.426, 14.305], [2.018, 1.511, 14.304], [2.011, 4.512, 14.292], [2.021, 7.5, 14.277], [2.005, 10.46, 14.267], [2.022, 13.423, 14.281], [2.01, 16.417, 14.293], [0.0, 17.939, 12.756], [0.0, 20.929, 12.756], [0.0, 2.99, 12.756], [0.0, 5.98, 12.756], [0.0, 8.97, 12.756], [0.0, 11.96, 12.756], [0.0, 14.949, 12.756], [2.014, 16.444, 11.273], [2.014, 19.434, 11.273], [2.014, 1.495, 11.273], [2.014, 4.485, 11.273], [2.014, 7.475, 11.273], [2.014, 10.465, 11.273], [2.014, 13.454, 11.273], [0.0, 14.949, 9.85], [0.0, 17.939, 9.85], [0.0, 0.0, 9.85], [0.0, 2.99, 9.85], [0.0, 5.98, 9.85], [0.0, 8.97, 9.85], [0.0, 11.96, 9.85], [2.014, 13.454, 8.251], [2.014, 16.444, 8.251], [2.014, 19.434, 8.251], [2.014, 1.495, 8.251], [2.014, 4.485, 8.251], [2.014, 7.475, 8.251], [2.014, 10.465, 8.251], [0.0, 11.96, 7.0], [0.0, 14.949, 7.0], [0.0, 17.939, 7.0], [0.0, 20.929, 7.0], [0.0, 2.99, 7.0], [0.0, 5.98, 7.0], [0.0, 8.97, 7.0]]}, "structure_after_dft": {"cell_A": [[4.028, 0.0, 0.0], [0.0, 20.929, 0.0], [0.0, 0.0, 31.936]], "symbols": ["Se", "In", "Se", "In", "Se", "Se", "In", "Se", "In", "Se", "Se", "In", "Se", "In", "Se", "Se", "In", "Se", "In", "Se", "Se", "In", "Se", "In", "Se", "Se", "In", "Se", "In", "Se", "Au", "Au", "Au", "Au", "Au", "Au", "Au", "Au", "Au", "Au", "Au", "Au", "Au", "Au", "Au", "Au", "Au", "Au", "Au", "Au", "Au", "Au", "Au", "Au", "Au", "Au", "Au", "Au", "Au", "Au", "Au", "Au", "Au", "Au", "Au", "Au", "Au", "Au", "Au", "Au", "Au", "Au", "Au", "Au", "Au", "Au", "Au", "Au", "Au"], "positions_A": [[0.901, 0.037, 18.09], [0.978, 2.351, 19.373], [0.924, 2.378, 21.887], [2.927, 1.235, 23.579], [0.914, 0.068, 24.89], [3.003, 3.477, 18.071], [2.944, 5.82, 19.329], [2.946, 5.85, 21.844], [4.957, 4.719, 23.547], [2.942, 3.568, 24.873], [0.923, 6.961, 18.041], [0.948, 9.344, 19.263], [0.915, 9.353, 21.784], [2.93, 8.204, 23.478], [0.919, 7.064, 24.815], [2.97, 10.525, 17.991], [2.924, 12.852, 19.279], [2.934, 12.873, 21.797], [4.95, 11.691, 23.461], [2.936, 10.534, 24.778], [0.895, 14.07, 18.029], [0.994, 16.36, 19.344], [0.925, 16.369, 21.858], [2.922, 15.188, 23.523], [0.909, 14.002, 24.81], [3.023, 17.532, 18.06], [2.93, 19.814, 19.378], [2.937, 19.84, 21.891], [4.957, 18.677, 23.571], [2.943, 17.497, 24.869], [-0.005, 0.014, 15.531], [0.007, 3.045, 15.545], [-0.0, 6.029, 15.551], [0.001, 8.985, 15.541], [0.003, 11.92, 15.543], [-0.004, 14.893, 15.542], [0.007, 17.902, 15.536], [2.014, 19.423, 14.251], [2.016, 1.524, 14.25], [2.013, 4.527, 14.24], [2.021, 7.5, 14.229], [2.008, 10.457, 14.218], [2.018, 13.416, 14.232], [2.014, 16.405, 14.244], [0.0, 17.939, 12.732], [0.0, 20.929, 12.732], [0.0, 2.99, 12.732], [0.0, 5.98, 12.732], [0.0, 8.97, 12.732], [0.0, 11.96, 12.732], [0.0, 14.949, 12.732], [2.014, 16.444, 11.285], [2.014, 19.434, 11.285], [2.014, 1.495, 11.285], [2.014, 4.485, 11.285], [2.014, 7.475, 11.285], [2.014, 10.465, 11.285], [2.014, 13.454, 11.285], [0.0, 14.949, 9.888], [0.0, 17.939, 9.888], [0.0, 0.0, 9.888], [0.0, 2.99, 9.888], [0.0, 5.98, 9.888], [0.0, 8.97, 9.888], [0.0, 11.96, 9.888], [2.014, 13.454, 8.324], [2.014, 16.444, 8.324], [2.014, 19.434, 8.324], [2.014, 1.495, 8.324], [2.014, 4.485, 8.324], [2.014, 7.475, 8.324], [2.014, 10.465, 8.324], [0.0, 11.96, 7.074], [0.0, 14.949, 7.074], [0.0, 17.939, 7.074], [0.0, 20.929, 7.074], [0.0, 2.99, 7.074], [0.0, 5.98, 7.074], [0.0, 8.97, 7.074]]}}], "notes_on_the_results": {"notes": ["the sheet is polar, so its ionisation energy and affinity are those of the side that faces the contact; on the free sheet's far side the vacuum level differs from that side's by +1.36 eV, in r²SCAN", "some of the sheet's atoms lie about a bond's length from the contact's, so mixed states may lie in its gap"]}, "run_times": ["starting structure from the learned potential PET-MAD, 2 runs (72 to 79 atoms): 49 to 68 s each on 16 vCPUs (AMD EPYC, Intel Xeon).", "r²SCAN+rVV10 relaxation in our DFT code, 2 runs (72 to 79 atoms): 792 to 1,121 s each on 16 vCPUs (AMD EPYC).", "r²SCAN+rVV10 single point in our DFT code, 2 runs (72 to 79 atoms): 149 to 483 s each on 60 vCPUs (AMD EPYC, Intel Xeon).", "r²SCAN+rVV10 single points on the whole and its two parts in our DFT code, 2 runs (72 to 79 atoms): 419 to 834 s each on 16 vCPUs (AMD EPYC)."]}